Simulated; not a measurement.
{"material": "amorphous Mo₇₇Si₂₃", "nominal_atomic_percent": {"Mo": 77.0, "Si": 23.0}, "how_its_cells_were_made": "The learned potential PET-MAD-S 1.6 cooled 6 melts of about 100 atoms (starting temperature 2300 to 2700 K) at 25 to 30 K/ps, with its pressure corrected to DFT's, to 45% of their starting temperature, and then to 300 K in a few ps. VASP, in r²SCAN at one k-point, without spin, then relaxed each glass's atoms and volume at 0 K. So fast a quench leaves more disorder than a real glass has, and the composition may really crystallise or unmix.", "cell": "Number 1 of 6. One cell's values scatter about the glass's.", "atoms_in_the_cell": {"Mo": 77, "Si": 23}, "structure": {"method": "A learned potential's quench, relaxed in r²SCAN by VASP.", "cubic_cell_side_angstrom": 11.491, "positions_angstrom": {"Mo": [[9.9, 4.19, 11.46], [7.71, 0.82, 4.96], [10.94, 1.68, 9.7], [9.71, 1.51, 6.82], [1.24, 9.7, 4.85], [9.82, 1.46, 3.61], [4.7, 2.8, 7.13], [10.59, 6.08, 8.31], [5.1, 8.65, 11.08], [8.94, 3.43, 9.15], [8.07, 3.08, 2.23], [6.06, 1.92, 9.42], [3.77, 10.86, 9.45], [7.28, 7.25, 0.43], [1.48, 0.69, 0.32], [7.39, 2.61, 6.98], [8.28, 0.36, 9.32], [1.18, 4.71, 9.92], [6.17, 10.08, 9.0], [5.79, 7.41, 2.62], [6.08, 9.96, 2.02], [3.17, 0.56, 4.78], [1.16, 6.86, 4.25], [3.67, 3.56, 3.01], [3.73, 4.82, 5.45], [9.13, 8.19, 6.56], [0.27, 3.26, 7.96], [4.29, 9.78, 6.31], [5.62, 2.38, 4.37], [10.23, 8.41, 3.81], [8.64, 5.78, 2.3], [7.93, 5.88, 7.35], [3.3, 6.21, 10.23], [3.47, 6.41, 3.3], [7.15, 9.39, 4.85], [0.37, 6.81, 11.18], [6.0, 0.02, 11.39], [1.63, 5.27, 1.58], [5.26, 7.11, 5.23], [7.18, 4.58, 11.37], [8.5, 0.09, 1.1], [6.52, 8.21, 7.2], [11.06, 10.83, 2.32], [10.23, 10.87, 10.8], [10.37, 1.74, 1.02], [4.07, 0.87, 2.17], [1.35, 2.15, 2.65], [2.26, 2.63, 5.94], [4.78, 5.5, 0.81], [4.85, 5.81, 7.65], [2.4, 2.01, 9.17], [3.84, 9.26, 3.62], [3.41, 10.21, 0.74], [10.48, 10.55, 8.0], [0.96, 5.28, 6.47], [10.78, 4.08, 2.61], [10.15, 10.56, 5.37], [1.32, 8.43, 2.26], [9.86, 8.46, 0.8], [9.12, 6.43, 10.34], [2.34, 8.69, 10.32], [6.07, 4.86, 3.1], [5.85, 0.34, 6.86], [1.96, 9.61, 7.76], [6.16, 6.7, 9.66], [7.76, 6.67, 4.67], [2.88, 7.55, 6.14], [0.15, 8.08, 6.57], [4.49, 3.89, 9.87], [11.22, 3.02, 5.16], [0.73, 0.64, 7.02], [8.47, 3.74, 4.69], [8.61, 8.65, 9.1], [10.23, 5.93, 5.12], [11.22, 8.56, 9.48], [3.02, 3.29, 0.51], [5.65, 2.75, 0.94]], "Si": [[1.05, 11.14, 9.52], [3.31, 7.55, 1.06], [7.71, 9.71, 11.12], [8.09, 10.56, 7.06], [1.58, 6.97, 8.47], [2.01, 10.97, 2.74], [5.44, 11.17, 4.25], [4.2, 8.24, 8.5], [11.01, 6.59, 2.15], [9.72, 4.16, 6.85], [0.62, 9.68, 0.29], [8.71, 10.56, 3.3], [0.56, 0.65, 4.52], [8.06, 8.3, 2.63], [0.65, 3.15, 0.27], [3.93, 1.26, 11.04], [6.64, 4.34, 8.82], [2.78, 4.29, 7.96], [6.25, 4.63, 5.73], [1.51, 4.38, 4.05], [3.29, 0.57, 7.3], [6.6, 0.94, 2.46], [8.04, 2.16, 11.19]]}}, "density": {"method": "The volume that VASP's r²SCAN gave after the learned potential's quench.", "known_error": "Against 31 measured amorphous metals it was 3% high on average, and its root-mean-square error in a change was 9%.", "g_per_cm3": 8.79}, "resistivity": {"method": "Calculated by the Kubo–Greenwood formula, in r²SCAN without spin, by our plane-wave PAW DFT code, at 500 eV on a shifted 3×3×3 mesh. The formula's delta function is broadened to a half-width of 0.1 eV at 1/e of its height. The conductivity is averaged over the axes. The structure is VASP's relaxed one, with no thermal motion, so the temperature enters only by the Fermi function. Spin–orbit coupling, localisation beyond the cell, and a real sample's impurities, voids and surfaces are left out.", "known_error": "It narrowly missed our bar on 93 measured amorphous metals with under 40% of Mn, Fe and Co. It was about 10% low on average, and the root-mean-square error of the logarithm was 26% (32% among films), against 53% for one constant. By a split made afterwards, the 71 that are based on transition metals give 21% against 28%, with 83% of clearly different pairs in the right order, where our bar is 85%. All ten that measure over 300 µΩ cm came out at 0.4 to 0.7 of that. Only one of the 93 held nitrogen, and none was a boride or phosphide of an early transition metal.", "cautions": ["Some of these results are doubtful; see the notes after them."], "at_300_k_microohm_cm": 132.0, "at_other_broadenings_microohm_cm": {"0.05 eV": 138.0, "0.2 eV": 129.0, "0.4 eV": 127.0}, "notes_on_the_results": {"cautions": ["In this cell, the program found no broadening at which the conductivity is level at 300 K.", "Among the checked alloys that were calculated at 100 to 200 µΩ cm, one constant did as well as this method (22%), so a small difference from another such alloy may not be real."]}}, "density_of_states": {"method": "Our sums over the same levels, in r²SCAN without spin, by our plane-wave PAW DFT code, each broadened by exp(−x²/s²) with s = 0.15 eV, and counting both spins.", "known_error": "It wasn't checked against measurements. A measured Sommerfeld coefficient is larger than the bare one, by the electrons' coupling to vibrations and spins.", "at_the_fermi_level_per_ev_and_atom": 0.68}, "run_times": ["r²SCAN ground state and Kubo–Greenwood sums in our DFT code (100 atoms): 212 s on 16 vCPUs (AMD EPYC)."]}